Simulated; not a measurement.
{"formula": "Nb3SBr6Cl", "space_group": "P3m1", "property": "spin–orbit splittings at the band edges", "method": {"name": "r²SCAN with spin–orbit coupling", "program": "dft", "known_error": "In our tests on 11 semiconductors with no atom heavier than tellurium, r²SCAN's split-off energies were typically 5% under the measured ones (in Carrier and Wei, arXiv:cond-mat/0403409), while its gaps are usually too narrow, and its spin splittings have had only one test against measurement (Sakano et al., arXiv:1205.3005)."}, "notes": ["The bands, and so the gap, were made self-consistent with spin–orbit coupling, with no atom moved.", "Coordinates of k are in the reciprocal axes of the conventional cell."], "caution": "Some of these results are doubtful; see the notes after them.", "structure": {"cell": {"a": 7.053, "c": 6.333}, "sites": [["Nb", "3d", 0.1361, 0.8639, 0], ["S", "1a", 0, 0, 0.2709], ["Br", "3d", 0.5021, 0.4979, 0.231], ["Br", "3d", 0.83, 0.17, 0.7319], ["Cl", "1b", "1/3", "2/3", 0.8035]], "relaxed_in": "r²SCAN+rVV10", "starting_structure": "a calculated one, made by putting other elements into a structure from the Materials Project or the Crystallography Open Database and relaxing it with the learned potential PET-OMat"}, "values": {"r²SCAN_gap_without_the_coupling_eV": 0.96, "r²SCAN_gap_with_the_coupling_eV": 0.96, "valence_top_at": "near k = (0.46, 0, 0)", "conduction_bottom_at": "near k = (0.46, 0, 0)", "valence_spin_splitting_meV": 3, "valence_spin_splitting_coefficient_α_eV_Å": "under 0.05", "conduction_spin_splitting_meV": 5, "conduction_spin_splitting_coefficient_α_eV_Å": 0.06}, "ground_state": {"method": "r²SCAN+rVV10", "program": "dft", "energy_above_hull_meV_per_atom": 7, "magnetic_order": "none"}, "notes_on_the_results": {"notes": ["r²SCAN's gap with the coupling, 0.96 eV, is well under HSE06's with spin–orbit coupling, 1.61, which can make the spin splittings many times too large.", "Without the coupling, neither edge is a threefold level that lies clear of the other bands, so no split-off energy is given.", "Spins at the valence edge: the band's two branches lie 2.9 meV apart. The edge lies 0.043 Å⁻¹ from M, where time reversal makes them meet, and under 1 meV higher than the band there. Near M they have no splitting that is linear in k, or one with a coefficient under 0.05 eV Å. The fit gives about 0.034, which is too small to be resolved here.", "Spins at the conduction edge: the band's two branches lie 4.8 meV apart. The edge lies 0.043 Å⁻¹ from M, where time reversal makes them meet, and 1.1 meV lower than the band there. Near M they part by 2αk, with a linear coefficient α of 0.06 eV Å roughly along [3 2 1] and next to nothing across it. The spins keep mostly to one axis, along [0 1 0]. Their component along it makes up 100% of their squared length, with each direction of k weighted by its splitting squared. The points that are equivalent to it, or nearly, have other axes, and over them all the share is 50%. Rashba's pattern makes up 54% of the spins' squared length, with the same weights.", "The remaining notes are on the crystal's structure and ground state.", "At its size, the gap in r²SCAN+rVV10 is typically 20 to 40% too narrow, by our tests, and can be under half the real one."]}, "run_times": {"this_property": ["r²SCAN single point, 2 runs (11 atoms): 8 s (48 k-points) and 14 s (162 k-points) on 4 vCPUs (Intel Xeon).", "r²SCAN single point with band energies, 2 runs (11 atoms, 5×5×5 k-mesh): 23 s (bands at 29 k-points) and 38 s (bands at 75 k-points) on 4 vCPUs (Intel Xeon 6975P-C).", "r²SCAN+SOC single point with band energies (11 atoms, 80 k-points, with a search for the band edges over many further k-points): 22 s on 16 vCPUs (AMD EPYC).", "Together these used 11 vCPU-minutes."]}}